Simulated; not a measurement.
{"series": "A radical breaks one of a surface atom's bonds (the etchant: Cl; the surface: Si(100)-(2×1), with one Cl on each dimer atom; the site: 1; the atom's end groups at first: Cl; the atom that the radical attacks: the reacting one; the reacting element: Sn; the kind of bond: one to the solid; the earlier steps' gas: Cl₂)", "what_changes": "the number of earlier steps on that atom, and where an atom has unlike bonds the one that breaks", "about": "These values are gathered from the members' own records, and the series may have further members that aren't given here. A pair of members is compared in the methods that have both. The methods disagree on it if two put it in opposite orders, each by more than any stated margin, and it's otherwise too close to tell if one is within that margin. Signs are counted likewise. A percentage is null where the mean size is within the margin. Agreement between methods doesn't show that they're right.", "quantities": [{"quantity": "the adsorption energy, in eV", "methods_and_checks": [{"for": ["0, (*Si)₂(*SiCl)SnCl, bond to *Si (a back bond)", "1, (*Si)₂SnCl₂, bond to *Si (a back bond)"], "about": "Plane-wave PAW DFT on slabs in the DFT code, with no zero-point terms. A learned potential proposed the structures, r²SCAN+rVV10 converged them, and any other method is a single point on those. For five abstractions of H from silanes and germane by H or Br atoms in the gas, whose measured activation energies are 0.03 to 0.22 eV, r²SCAN+rVV10 and HSE06-D3(BJ) gave no barrier, and CCSD(T) on r²SCAN+rVV10's paths was 67% too low, so all missed our mark. The highest step of one atom's removal didn't predict the measured activation energies of eight whole etches of Si and SiO₂, and missed our mark. Three of those, all by halogens or their atoms, had a stage for which no path to a stable product was found, and the other five were off by 0.8 eV on average (about 80%). RPBE has no dispersion term, so can put a state that dispersion binds, as it does a large adsorbed molecule, far too high. The methods' agreement is therefore also counted without it."}, {"for": ["0, (*Si)₂(*SiCl)SnCl, bond to *SiCl (a dimer bond)"], "about": "Plane-wave PAW DFT on slabs in the DFT code, with no zero-point terms. A learned potential proposed the structures, r²SCAN+rVV10 converged them, and any other method is a single point on those. For five abstractions of H from silanes and germane by H or Br atoms in the gas, whose measured activation energies are 0.03 to 0.22 eV, r²SCAN+rVV10 and HSE06-D3(BJ) gave no barrier, and CCSD(T) on r²SCAN+rVV10's paths was 67% too low, so all missed our mark. The highest step of one atom's removal didn't predict the measured activation energies of eight whole etches of Si and SiO₂, and missed our mark. Three of those, all by halogens or their atoms, had a stage for which no path to a stable product was found, and the other five were off by 0.8 eV on average (about 80%). RPBE has no dispersion term, so can put a state that dispersion binds, as it does a large adsorbed molecule, far too high. The methods' agreement is therefore also counted without it. A value “on a cluster” is a hybrid's on the slab, corrected to the named method on a cluster that is cut from it, and so isn't independent of that hybrid's."}], "members": [{"member": "0, (*Si)₂(*SiCl)SnCl, bond to *Si (a back bond)", "note": "Its own record lists a doubt. One of its states has partly filled levels, and so no true spin state.", "r²SCAN+rVV10": -0.37, "HSE06-D3(BJ)": -0.28, "rev-vdW-DF2": -0.48, "RPBE": -0.17}, {"member": "0, (*Si)₂(*SiCl)SnCl, bond to *SiCl (a dimer bond)", "note": "Its own record lists a doubt.", "r²SCAN+rVV10": -0.37, "HSE06-D3(BJ)": -0.28, "rev-vdW-DF2": -0.48, "RPBE": -0.17, "ωB97M-V on a cluster": -0.17}, {"member": "1, (*Si)₂SnCl₂, bond to *Si (a back bond)", "note": "Its own record lists a doubt. One of its states has partly filled levels, and so no true spin state. Its layer is crowded, and the value includes that strain or its relief.", "r²SCAN+rVV10": -0.48, "HSE06-D3(BJ)": -0.37, "rev-vdW-DF2": -0.57, "RPBE": -0.22}], "agreement": {"margin": 0.03, "all methods but RPBE and ωB97M-V on a cluster": {"on_each_member's_sign": {"agree": 3, "disagree": 0}, "on_each_pair's_order": {"agree": 2, "disagree": 0, "too_close_to_tell": 1}}, "all methods": {"on_each_member's_sign": {"agree": 3, "disagree": 0}, "on_each_pair's_order": {"agree": 2, "disagree": 0, "too_close_to_tell": 1}}, "HSE06-D3(BJ) against r²SCAN+rVV10": {"on_each_member's_sign": {"agree": 3, "disagree": 0}, "on_each_pair's_order": {"agree": 2, "disagree": 0, "too_close_to_tell": 1}, "mean_difference": 0.0967, "mean_absolute_difference_as_percent_of_the_mean_size": 23.8, "mean_absolute_difference_in_changes_between_members_as_percent_of_their_mean_size": 18.2}, "rev-vdW-DF2 against r²SCAN+rVV10": {"on_each_member's_sign": {"agree": 3, "disagree": 0}, "on_each_pair's_order": {"agree": 2, "disagree": 0, "too_close_to_tell": 1}, "mean_difference": -0.103, "mean_absolute_difference_as_percent_of_the_mean_size": 25.4, "mean_absolute_difference_in_changes_between_members_as_percent_of_their_mean_size": 18.2}, "RPBE against r²SCAN+rVV10": {"on_each_member's_sign": {"agree": 3, "disagree": 0}, "on_each_pair's_order": {"agree": 2, "disagree": 0, "too_close_to_tell": 1}, "mean_difference": 0.22, "mean_absolute_difference_as_percent_of_the_mean_size": 54.1, "mean_absolute_difference_in_changes_between_members_as_percent_of_their_mean_size": 54.5}}}]}